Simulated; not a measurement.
{"formula": "Sc6MgPd5", "space_group": "Immm", "property": "plasma frequency and Fermi velocity", "method": {"name": "r²SCAN", "program": "The DFT code and BoltzTraP2 26.3.1", "known_error": "In our tests on 28 metals, its plasma frequencies missed the measured ones by 13% in the median and were mostly too high, most of all in the magnets Fe and FeSn, at 1.7 and 2.6 times the measured."}, "notes": ["BoltzTraP2 interpolated the bands from 8410 irreducible k-points. The sums over the Fermi surface are at 300 K, without spin–orbit coupling. The plasma frequency is Drude's, unscreened. All electrons are taken to have one mean free path λ, which isn't calculated. Correlations that make electrons heavier are left out."], "values": {"plasma_frequency_eV": 4.18, "rms_fermi_velocity_1e5_m_per_s": 4.24, "resistivity_times_mean_free_path_1e-16_ohm_m2": 12.9, "lowest_plasma_frequency_eV": 3.4, "highest_plasma_frequency_eV": 4.64, "resistivity_times_mean_free_path_along_best_axis_1e-16_ohm_m2": 10.6, "resistivity_times_mean_free_path_along_worst_axis_1e-16_ohm_m2": 18.6}, "structure": {"cell": {"a": 4.69, "b": 6.71, "c": 14.088}, "sites": [["Sc", "4g", 0, 0.2653, 0], ["Sc", "8l", 0, 0.2424, 0.3283], ["Mg", "2b", 0, 0.5, 0.5], ["Pd", "2c", 0.5, 0.5, 0], ["Pd", "4i", 0, 0, 0.1541], ["Pd", "4j", 0.5, 0, 0.3274]], "relaxed_in": "r²SCAN", "starting_structure": "a calculated one from the Alexandria database"}, "ground_state": {"method": "r²SCAN", "program": "dft", "energy_above_hull_meV_per_atom": 23, "magnetic_order": "none"}, "notes_on_the_results": {"notes": ["The plasma frequency is 4.64 eV along a, 4.38 along b and 3.40 along c, with a root mean square of 4.18. On their own k-mesh, these sums have 0.69 states per eV and atom at the Fermi level.", "The resistivity times λ is 10.6 × 10⁻¹⁶ Ω m² along a, 11.7 along b and 18.6 along c, with a harmonic mean of 12.9."]}, "run_times": {"this_property": ["r²SCAN single point with band energies, 22 runs (12 atoms, 192 k-points): from 11 s (bands at 65 k-points) to 1.7 min (bands at 935 k-points) on 16 vCPUs (AMD EPYC), summing to 12 min.", "BoltzTraP2, band interpolation and Boltzmann transport, 5 runs (12 atoms, 9 bands): from 3 s (65 irreducible k-points) to 44 s (2,800 irreducible k-points) on 4 vCPUs (AMD EPYC), summing to 67 s.", "BoltzTraP2, band interpolation and Boltzmann transport (12 atoms, 9 bands, 8,410 irreducible k-points): 3.6 min on 32 vCPUs (AMD EPYC).", "Together these used 5.2 vCPU-hours."]}}